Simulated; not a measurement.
{"film": "amorphous In–Ga–Zn oxide (In:Ga:Zn = 1:2:1)", "defect": "one added H", "method": "Plane-wave PAW DFT in VASP 6.6.1, with the potentials In_d, Ga_d_GW, Zn, O and H, at 450 eV, in a periodic amorphous cell of about 72 metal atoms, made self-consistent at the one k-point (¼, ¼, ¼). Each run begins with a rough one in PBEsol, which in a charged cell gives a BRMIX warning, as it starts from neutral atoms. Every run is a single point at a structure that r²SCAN relaxed in our DFT code, in a cell that a learned potential had quenched. A defect's structure is a minimum from a search about one site. It needn't be the lowest there, nor its charge the stable one. The cell has one defect for about 100 O, and a uniform background cancels any charge. Its O are matched to the perfect film's by the least movement, which also names any vacant site, and a distance from the defect is from the nearest of that site and its H. r²SCAN and LAK are meta-GGAs, and HSE06 is a screened hybrid. A quadrupole coupling, as NMR sees it, is C_Q = eQV_zz/h, where V_zz is the largest principal value in size of the electric field gradient at the nucleus, with the atoms at rest and no spin. η is that tensor's asymmetry, from 0 to 1, and near 1 the sign of C_Q means little. Q is 2.85783 for ²H, −25.58 for ¹⁷O, 772 for ¹¹⁵In, 107 for ⁷¹Ga and 122 for ⁶⁷Zn, in mb (Pyykkö, Mol. Phys. 116, 1328, 2018), the last good to 8%. The cores are frozen, so their polarisation is left out. The atoms described are any H, any hydroxyl's O, the nearest metal to any H on metal and, where electrons are trapped, the nearby metal or pair of metals whose spheres gain most s electrons in r²SCAN. Beside an H, those must also match the metals that hold the electrons in our DFT code. If that leaves no O or no metal, the most changed one is added, which is that within 4 Å whose 1s level the defect moves most, up or down. In, Ga and Zn count as bonded to O within 2.65, 2.35 and 2.5 Å, and to H within 2.45, 2.2 and 2.25, and H to O within 1.3.", "film's_making": "The film is modelled by 8 cubic, periodic and stoichiometric cells of 171 atoms, with no surface and no hydrogen of their own. A learned potential cooled each from a melt, at 10 K/ps from 1,900 to 700 K, at no pressure. r²SCAN relaxed the cells to zero pressure, though a cube keeps a shear stress of about 1 GPa, and aged them: it put a vacancy (neutral, and +2) or a proton at each O, or a hydride beside each metal atom, relaxed, undid that and relaxed again, and kept any form that was over 0.04 eV lower with no O–O or metal–metal bond. A wider search can still find lower ones. A sputtered or ALD film isn't made so, and its structure may differ.", "known_errors": "Against PySCF's r²SCAN with all electrons in 11 small molecules, the gradients at In, Ga and Zn were on average 10 to 12% too small with the usual potentials, and 2 to 4% with semicore ones, which free the next s and p shells. With either they were about 4% too small at O, and 3% too large at H. In four cells of amorphous InGaZnO₄, semicore potentials raised In's by 10%, Ga's by 9% and Zn's by 4%. No value here is corrected for that. In five defects' cells with the usual potentials, a cutoff of 600 eV or four k-points moved an element's in r²SCAN by under 1% on average. No larger cell was tried, and no second code has repeated a film.", "lab_check": "Against seven measured couplings of Zn, Ga and O in crystalline oxides and hydroxides, r²SCAN's median miss was 20%, which misses our bar of 15%, LAK's 20% and HSE06's 18%. r²SCAN's were 20 to 26% too small at three Ga, 43% at the one Zn, and up to 17% too large at three O. With semicore potentials, which we tried afterwards, its median miss was 18%. We found none at In or H, or in a film.", "series": "Quadrupole couplings: added H atoms in amorphous In–Ga–Zn oxide (In:Ga:Zn = 1:2:1)", "cell": {"name": "cell 2, site 98", "atoms_with_no_defect": "In18 Ga36 Zn18 O99", "side_Å": 12.88, "film's_density_g/cm³": 5.66}, "charge": "+1", "hydrogen_is": "a hydroxyl", "atoms_within_4_Å_of_the_defect_or_described_below,_by_their_numbers_in_this_cell,_xyz_in_Å": "H 171: 0.00 0.00 0.00; O 98: -0.25 -0.39 -0.89; O 87: 0.81 0.96 0.95; Ga 20: -1.94 -1.00 -1.30; Ga 49: 0.56 2.48 -0.16; In 15: 1.30 -1.66 -1.55; O 146: -1.17 -1.49 1.84; O 151: 2.42 -1.29 0.40; Ga 40: 2.54 0.22 1.36; O 100: -1.23 2.60 -0.47; O 82: -3.06 0.46 -1.09; Ga 41: -0.79 -3.11 0.86; O 164: -1.99 -2.66 -0.57; O 95: 1.32 0.10 -3.13; O 112: 0.76 -3.33 -0.21; Zn 55: -2.46 2.15 1.03; Ga 30: 0.13 -1.47 3.20; In 0: 0.65 1.97 2.87; O 141: 1.70 2.85 -1.56; Zn 67: -0.46 0.44 -3.71; Zn 69: -2.31 2.18 -2.03; O 145: -1.80 -1.07 -3.14; O 110: 1.95 -1.01 3.09; O 96: -0.43 0.38 3.83; Ga 28: -2.84 -0.98 2.47; O 160: 1.38 3.45 1.25", "nuclei": [{"nucleus": "²H of atom 171", "is": "a hydroxyl's H", "neighbours_(and_how_many_O_each_metal_has)": "nearest O at 1.003 and 1.57 Å; its O has Ga at 1.85 Å (4 O), In at 2.11 Å (6 O)", "C_Q_MHz": {"r²SCAN": 0.183, "LAK": 0.18, "HSE06": 0.183}, "η": {"r²SCAN": 0.07, "LAK": 0.07, "HSE06": 0.07}}, {"nucleus": "¹⁷O of atom 98", "is": "a hydroxyl's O", "neighbours_(and_how_many_O_each_metal_has)": "Ga at 1.85 Å (4 O), In at 2.11 Å (6 O); H at 1.003 Å", "from_the_defect_Å": 1.0, "in_the_perfect_film": "Ga at 1.83 Å (4 O), In at 2.06 Å (5 O), Zn at 2.19 Å (5 O)", "moved_from_there_Å": 0.59, "in_the_perfect_film_in_r²SCAN": {"C_Q_MHz": 3.59, "η": 0.58}, "C_Q_MHz": {"r²SCAN": 5.47, "LAK": 5.32, "HSE06": 5.62}, "η": {"r²SCAN": 0.7, "LAK": 0.8, "HSE06": 0.68}}, {"nucleus": "⁶⁷Zn of atom 67", "is": "the most changed metal within 4 Å", "neighbours": "O at 1.91, 1.94, 2.06 and 2.10 Å; nearest metal Zn at 2.77 Å", "from_the_defect_Å": 3.77, "in_the_perfect_film": "O at 1.96, 1.97, 2.11, 2.17 and 2.19 Å; nearest metal Zn at 2.86 Å", "moved_from_there_Å": 0.23, "in_the_perfect_film_in_r²SCAN": {"C_Q_MHz": -22.8, "η": 0.44}, "C_Q_MHz": {"r²SCAN": -30.1, "LAK": -30.5, "HSE06": -31.8}, "η": {"r²SCAN": 0.69, "LAK": 0.7, "HSE06": 0.65}}], "other_atoms_within_4_Å": {"columns": "the atom (and its neighbours), its distance from the defect in Å, C_Q in MHz in the perfect film in r²SCAN, the same here in r²SCAN, LAK and HSE06, and η here in r²SCAN", "rows": ["O 87 (InGa2) 1.57 4.82 2.99 2.88 3.06 0.93", "Ga 20 (4 O) 2.55 -12.8 -16.9 -17.0 -17.7 0.28", "Ga 49 (4 O) 2.55 25.3 21.9 21.9 22.7 0.48", "In 15 (6 O, was 5 O) 2.62 -246 -178 -175 -183 0.74", "O 146 (Ga3) 2.64 4.27 4.38 4.08 4.56 0.48", "O 151 (In2Ga, was InGaZn) 2.78 5.59 5.60 5.25 5.83 0.23", "Ga 40 (5 O) 2.89 -29.6 -32.8 -33.1 -34.1 0.46", "O 100 (GaZn2) 2.91 5.16 5.22 4.92 5.34 0.58", "O 82 (Ga2Zn) 3.28 4.38 4.56 4.33 4.69 0.36", "Ga 41 (5 O) 3.32 7.6 8.5 8.6 8.7 0.41", "O 164 (Ga2Zn) 3.37 -4.05 -3.85 -3.72 -3.98 0.49", "O 95 (InZn3) 3.40 -2.97 -2.53 -2.48 -2.60 0.70", "O 112 (In2GaZn) 3.43 -1.93 2.71 2.60 2.69 0.85", "Zn 55 (4 O) 3.43 19.5 19.8 20.2 20.1 0.29", "Ga 30 (5 O) 3.52 -13.2 -9.9 -9.9 -10.3 0.93", "In 0 (6 O) 3.54 190 187 185 197 0.63", "O 141 (Ga2Zn) 3.67 5.30 4.92 4.54 5.14 0.60", "Zn 69 (4 O) 3.77 -18.3 -18.4 -18.8 -19.2 0.85", "O 145 (Ga2Zn2) 3.77 3.09 -2.68 -2.54 -2.81 0.64", "O 110 (Ga3, was InGa3) 3.79 4.02 4.34 4.15 4.47 0.40", "O 96 (In2Ga2) 3.87 3.27 3.09 2.92 3.24 0.09", "Ga 28 (4 O) 3.88 -14.9 -14.6 -14.5 -15.1 0.51", "O 160 (In2GaZn) 3.92 1.94 1.80 1.78 1.79 0.71"]}, "run_times": ["r²SCAN ground state, with core levels and field gradients, in VASP, 2 runs (171 to 172 atoms): 745 to 746 s each on 16 vCPUs (AMD EPYC, Intel Xeon).", "LAK ground state, with core levels and field gradients, in VASP (172 atoms): 1,288 s on 16 vCPUs (AMD EPYC).", "HSE06 ground state, with core levels and field gradients, in VASP (172 atoms): 3,636 s on 16 vCPUs (AMD EPYC)."]}